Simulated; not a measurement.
{"formula": "C28H30N4NiO8", "space_group": "P-1", "property": "electric field gradients and quadrupole couplings", "method": {"name": "r²SCAN+rVV10", "program": "our DFT code", "known_error": "In our tests on 74 crystals, none a known magnet or with a U, 83 quadrupole couplings lay typically 10% from the measured ones, but small ones can be far off, and in four salts with nearly degenerate d orbitals Fe's Mössbauer splittings were mostly 1.6 to 3 times too large."}, "notes": ["The gradients are for atoms at rest. Vzz is the tensor's principal value of largest size. A coupling is the size of eQVzz/h, for the isotope's tabulated quadrupole moment Q (Stone, IAEA, INDC(NDS)-0833, 2021). A site's number counts its element's sites in the structure's order.", "The gradient at Ni is less sure than the known error says. In our repeats of gradients over 0.3 × 10²¹ V/m² that passed our other checks, our DFT code's and VASP's sizes differed by over a quarter at 17 of 48 sites of Ni and 12 of 44 of Ir, against 4% of all others.", "The gradients are those of the magnetic state, whose order, uneven filling of the orbitals or slight distortion can give a site a gradient or an asymmetry that the structure's symmetry forbids. Where it makes a site's atoms differ, the largest is given. An NQR line leaves out the hyperfine field of that order, which would split it.", "Our tests had no ²H, and no ¹⁴N in a molecule. Where water or a CH₃, NH₃ or NH₄ group turns, a measured coupling is an average, and can be far smaller.", "The remaining notes are on the crystal's structure and ground state.", "Without a U, the gap in r²SCAN+rVV10 of a compound with moments on an open d shell can be several times too narrow.", "r²SCAN+rVV10 can choose the wrong magnetic order, or give one to a crystal that really has none."], "caution": "Some of these results are doubtful; see the notes after them.", "structure": {"cell": {"a": 7.703, "b": 9.603, "c": 9.611, "alpha": 77.8, "beta": 85.56, "gamma": 71.1}, "sites": [["N", "2i", 0.0041, 0.7835, 0.0836], ["N", "2i", 0.3428, 0.5617, 0.8514], ["H", "2i", 0.0205, 0.8276, 0.4818], ["H", "2i", 0.0211, 0.6096, 0.7393], ["H", "2i", 0.1726, 0.25, 0.6605], ["H", "2i", 0.2221, 0.8953, 0.8297], ["H", "2i", 0.2487, 0.4643, 0.2956], ["H", "2i", 0.2496, 0.1728, 1.002], ["H", "2i", 0.2552, 0.722, 0.1792], ["H", "2i", 0.2413, 0.6474, 0.7955], ["H", "2i", 0.3561, 0.848, 0.9604], ["H", "2i", 0.3508, 0.7396, 0.4512], ["H", "2i", 0.4179, 0.0769, 0.215], ["H", "2i", 0.3928, 0.839, 0.6449], ["H", "2i", 0.4414, 0.5916, 0.8916], ["H", "2i", 0.4468, 0.3872, 0.6068], ["H", "2i", 0.464, 0.7969, 0.2934], ["Ni", "1a", 0, 0, 0], ["C", "2i", 0.0157, 0.4992, 0.7905], ["C", "2i", 0.0607, 0.0885, 0.2648], ["C", "2i", 0.1173, 0.1703, 0.4826], ["C", "2i", 0.136, 0.5418, 0.2301], ["C", "2i", 0.1408, 0.6841, 0.1653], ["C", "2i", 0.1415, 0.2562, 0.9364], ["C", "2i", 0.1576, 0.3965, 0.8759], ["C", "2i", 0.1847, 0.1216, 0.3559], ["C", "2i", 0.225, 0.2153, 0.5613], ["C", "2i", 0.3251, 0.4281, 0.9096], ["C", "2i", 0.3627, 0.117, 0.3115], ["C", "2i", 0.4011, 0.2165, 0.5145], ["C", "2i", 0.4685, 0.1657, 0.3893], ["C", "2i", 0.4854, 0.7302, 0.4016], ["O", "2i", 0.1098, 0.8461, 0.7231], ["O", "2i", 0.131, 0.0027, 0.1779], ["O", "2i", 0.2604, 0.932, 0.9086], ["O", "2i", 0.4424, 0.3311, 0.9909]], "relaxed_in": "r²SCAN+rVV10", "starting_structure": "a measured one from the Crystallography Open Database"}, "values": {"sites": {"N1": {"Vzz_1e21_V_per_m2": -7.25, "asymmetry": 0.23, "Vzz_axis": "at 59° to its shortest bond (to C)", "isotope": "14N", "quadrupole_coupling_size_MHz": 3.58, "highest_NQR_line_MHz": 2.89}, "N2": {"Vzz_1e21_V_per_m2": -5.62, "asymmetry": 0.38, "Vzz_axis": "at 83° to the line to its nearest atom, an H", "isotope": "14N", "quadrupole_coupling_size_MHz": 2.78, "highest_NQR_line_MHz": 2.35}, "H1": {"Vzz_1e21_V_per_m2": 2.89, "asymmetry": 0.04, "isotope": "2H", "quadrupole_coupling_size_MHz": 0.2, "highest_NQR_line_MHz": 0.152}, "H2": {"Vzz_1e21_V_per_m2": 2.78, "asymmetry": 0.06, "isotope": "2H", "quadrupole_coupling_size_MHz": 0.192, "highest_NQR_line_MHz": 0.147}, "H3": {"Vzz_1e21_V_per_m2": 2.95, "asymmetry": 0.07, "isotope": "2H", "quadrupole_coupling_size_MHz": 0.204, "highest_NQR_line_MHz": 0.156}, "H4": {"Vzz_1e21_V_per_m2": 2.64, "asymmetry": 0.16, "isotope": "2H", "quadrupole_coupling_size_MHz": 0.183, "highest_NQR_line_MHz": 0.144}, "H5": {"Vzz_1e21_V_per_m2": 2.83, "asymmetry": 0.06, "isotope": "2H", "quadrupole_coupling_size_MHz": 0.196, "highest_NQR_line_MHz": 0.15}, "H6": {"Vzz_1e21_V_per_m2": 2.81, "asymmetry": 0.05, "isotope": "2H", "quadrupole_coupling_size_MHz": 0.194, "highest_NQR_line_MHz": 0.148}, "H7": {"Vzz_1e21_V_per_m2": 2.8, "asymmetry": 0.08, "isotope": "2H", "quadrupole_coupling_size_MHz": 0.194, "highest_NQR_line_MHz": 0.149}, "H8": {"Vzz_1e21_V_per_m2": 3.15, "asymmetry": 0.18, "isotope": "2H", "quadrupole_coupling_size_MHz": 0.218, "highest_NQR_line_MHz": 0.173}, "H9": {"Vzz_1e21_V_per_m2": 3.88, "asymmetry": 0.08, "isotope": "2H", "quadrupole_coupling_size_MHz": 0.268, "highest_NQR_line_MHz": 0.207}, "H10": {"Vzz_1e21_V_per_m2": 2.81, "asymmetry": 0.04, "isotope": "2H", "quadrupole_coupling_size_MHz": 0.194, "highest_NQR_line_MHz": 0.148}, "H11": {"Vzz_1e21_V_per_m2": 2.87, "asymmetry": 0.04, "isotope": "2H", "quadrupole_coupling_size_MHz": 0.199, "highest_NQR_line_MHz": 0.151}, "H12": {"Vzz_1e21_V_per_m2": 2.81, "asymmetry": 0.07, "isotope": "2H", "quadrupole_coupling_size_MHz": 0.194, "highest_NQR_line_MHz": 0.149}, "H13": {"Vzz_1e21_V_per_m2": 3.09, "asymmetry": 0.18, "isotope": "2H", "quadrupole_coupling_size_MHz": 0.214, "highest_NQR_line_MHz": 0.17}, "H14": {"Vzz_1e21_V_per_m2": 2.78, "asymmetry": 0.02, "isotope": "2H", "quadrupole_coupling_size_MHz": 0.192, "highest_NQR_line_MHz": 0.145}, "H15": {"Vzz_1e21_V_per_m2": 2.76, "asymmetry": 0.04, "isotope": "2H", "quadrupole_coupling_size_MHz": 0.19, "highest_NQR_line_MHz": 0.145}, "Ni": {"Vzz_1e21_V_per_m2": -4.31, "asymmetry": 0.44, "isotope": "61Ni", "quadrupole_coupling_size_MHz": 16.9, "highest_NQR_line_MHz": 8.72}, "C1": {"Vzz_1e21_V_per_m2": 4.0, "asymmetry": 0.06}, "C2": {"Vzz_1e21_V_per_m2": 3.71, "asymmetry": 0.42}, "C3": {"Vzz_1e21_V_per_m2": 3.19, "asymmetry": 0.15}, "C4": {"Vzz_1e21_V_per_m2": 3.09, "asymmetry": 0.03}, "C5": {"Vzz_1e21_V_per_m2": 3.37, "asymmetry": 0.75}, "C6": {"Vzz_1e21_V_per_m2": 3.57, "asymmetry": 0.74}, "C7": {"Vzz_1e21_V_per_m2": 2.29, "asymmetry": 0.5}, "C8": {"Vzz_1e21_V_per_m2": 2.18, "asymmetry": 0.54}, "C9": {"Vzz_1e21_V_per_m2": 2.7, "asymmetry": 0.17}, "C10": {"Vzz_1e21_V_per_m2": 3.62, "asymmetry": 0.26}, "C11": {"Vzz_1e21_V_per_m2": 3.36, "asymmetry": 0.08}, "C12": {"Vzz_1e21_V_per_m2": 3.24, "asymmetry": 0.33}, "C13": {"Vzz_1e21_V_per_m2": 2.83, "asymmetry": 0.06}, "C14": {"Vzz_1e21_V_per_m2": 0.6, "asymmetry": 0.42}, "O1": {"Vzz_1e21_V_per_m2": -12.1, "asymmetry": 0.66, "isotope": "17O", "quadrupole_coupling_size_MHz": 7.52, "highest_NQR_line_MHz": 2.11}, "O2": {"Vzz_1e21_V_per_m2": -11.3, "asymmetry": 0.8, "isotope": "17O", "quadrupole_coupling_size_MHz": 6.97, "highest_NQR_line_MHz": 1.9}, "O3": {"Vzz_1e21_V_per_m2": -11.7, "asymmetry": 0.96, "isotope": "17O", "quadrupole_coupling_size_MHz": 7.22, "highest_NQR_line_MHz": 1.92}, "O4": {"Vzz_1e21_V_per_m2": -14.4, "asymmetry": 0.48, "isotope": "17O", "quadrupole_coupling_size_MHz": 8.89, "highest_NQR_line_MHz": 2.56}}}, "ground_state": {"method": "r²SCAN+rVV10", "program": "our DFT code", "energy_above_hull_meV_per_atom": 142, "magnetic_order": "ferromagnetic", "kind_of_order_is_decided_in_this_method": false}, "notes_on_the_results": {"notes": ["By Löwdin's projections, N1's p orbital along the axis of Vzz holds 1.56 electrons, and the two across it 1.18 each on average; N2's p orbital along the axis of Vzz holds 1.61 electrons, and the two across it 1.30 each on average. These counts move charge from anions to cations, so they compare only between sites with like neighbours, and to about 0.03 electron. In our tests such counts followed large changes of a gradient, but not always those of about 10%.", "Where the asymmetry is near 1, Vzz's sign and axis say little.", "The remaining notes are on the crystal's structure and ground state.", "The magnetic order is undecided, since the lowest states are too close to rank with confidence. The spins lie 7.7 Å or more apart and hardly couple, so they would be paramagnetic at all but the lowest temperatures."]}, "run_times": {"this_property": ["Our DFT code, r²SCAN+rVV10 single point with electric field gradients (71 atoms, 72 k-points, spin-polarised): 93 s on 16 vCPUs (AMD EPYC).", "Our DFT code, r²SCAN+rVV10 single point (71 atoms, 72 k-points, spin-polarised): 3.2 min on 16 vCPUs (Intel Xeon).", "Together these used 76 vCPU-minutes."]}}